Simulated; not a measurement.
{"formula": "C14H12InN5O8", "space_group": "Aea2", "property": "band gap under pressure", "method": {"name": "r²SCAN+rVV10, from cells of slightly less and more volume with the shape and atoms relaxed, at 0 K", "program": "dft", "known_error": "In our tests of r²SCAN on nine mostly stiff crystals without moments, the gap's dE/d ln V was on average 1.0 eV from the measured one and its dE/dP 7 meV per GPa, though a soft crystal's error per GPa can be many times that."}, "notes": ["Its molecules, chains or layers are only weakly bound to one another, so the modulus, and any slope per GPa, is rough.", "The remaining notes are on the crystal's structure and ground state.", "The gap in r²SCAN+rVV10 is typically 20 to 30% too narrow, by our tests."], "caution": "Some of these results are doubtful; see the notes after them.", "structure": {"cell": {"a": 10.732, "b": 12.05, "c": 12.915}, "sites": [["In", "4a", 0, 0, -0.0035], ["C", "8b", 0.0238, 0.1717, 0.1739], ["C", "8b", 0.0513, 0.2217, 0.2681], ["C", "8b", 0.0792, 0.2881, 0.603], ["C", "8b", 0.097, 0.4433, 0.0382], ["C", "8b", 0.15, 0.1788, 0.3237], ["C", "8b", 0.1781, 0.0352, 0.8361], ["C", "8b", 0.2121, 0.0873, 0.2821], ["O", "8b", 0.1057, 0.3489, 0.525], ["O", "8b", 0.1294, 0.1987, 0.6243], ["O", "8b", 0.1275, 0.4515, 0.3015], ["O", "8b", 0.145, 0.0864, 0.9191], ["N", "4a", 0, 0, 0.6007], ["N", "8b", 0.0875, 0.0837, 0.1406], ["N", "8b", 0.1795, 0.0395, 0.1931], ["H", "8b", -0.0019, 0.2918, 0.2956], ["H", "8b", 0.0432, 0.0579, 0.6466], ["H", "8b", 0.0516, 0.3871, 0.984], ["H", "8b", 0.1506, 0.0064, 0.4977], ["H", "8b", 0.1586, 0.3984, 0.0902], ["H", "8b", 0.1784, 0.2142, 0.3972]], "relaxed_in": "r²SCAN+rVV10", "starting_structure": "a measured one from the Crystallography Open Database"}, "values": {"gap_slope_with_pressure_meV_per_GPa": -14.1, "gap_slope_with_log_volume_eV": 0.24, "least_direct_gap_slope_with_log_volume_eV": 0.0, "hydrostatic_bulk_modulus_GPa": 17.1}, "ground_state": {"method": "r²SCAN+rVV10", "program": "dft", "energy_above_hull_meV_per_atom": 241, "band_gap_eV": 3.08, "magnetic_order": "none"}, "notes_on_the_results": {"notes": ["With 2% less and more volume (steps of 0.02 in ln V), and the shape and atoms relaxed, the pressure changes by +0.37 and −0.31 GPa, which is a bulk modulus of 17.1 GPa. Each 1% of volume changes a by 0.30%, b by 0.55% and c by 0.15%.", "The r²SCAN+rVV10 gap changes by −7 meV when squeezed and by +3 meV when stretched, so dE/d ln V is 0.24 eV and dE/dP is −14.1 meV per GPa. The two sides differ, so that slope is rough.", "The least direct gap changes by 0 meV when squeezed and by 0 meV when stretched, so its dE/d ln V is 0.00 eV and its dE/dP is −0.1 meV per GPa.", "Its elastic constants didn't settle whether the structure is mechanically stable, and these results are for it with its symmetry kept.", "A slope of under 1 eV in the volume is within the method's error, so even its sign is unsure.", "The remaining notes are on the crystal's structure and ground state.", "The crystal's relaxation moved far from the starting structure.", "Its cell's a ends 17% shorter than in the measured structure from which it began. The calculation leaves out thermal and zero-point expansion."]}, "run_times": {"this_property": ["r²SCAN+rVV10 relaxation in a fixed cell, 8 runs (80 atoms, 54 k-points): from 54 s (1 step) to 5.4 min (9 steps) on 16 vCPUs, summing to 22 min.", "r²SCAN+rVV10 single point with band energies, 3 runs (80 atoms, 16 k-points, bands at 13 k-points): 21 to 27 s each on 16 vCPUs (Intel Xeon), summing to 72 s.", "Together these used 6.2 vCPU-hours."]}}